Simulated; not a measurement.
{"formula": "La4YMg5", "space_group": "P4/mmm", "property": "Bader charges", "method": {"name": "r²SCAN, with Bader's analysis of the density", "program": "our DFT code", "known_error": "In our tests on over 100 crystals, our DFT code's and VASP's mean charges of an element differed by 0.01 e in the median, and by about 0.3 e at most, in perchlorates, where our DFT code's match a calculation with all the electrons."}, "notes": ["Sites are numbered by element in the order of the structure's list, and are given only where an element's atoms differ by 0.05 e or more.", "A Bader charge is not an oxidation state: in a salt it's usually smaller, and in an alloy it also counts how the atoms share the space.", "Our own script averages the atoms' charges, and gives any maximum of the density on a bond between two like atoms of a non-metal or metalloid to those atoms.", "Electrons between the atoms, as in an electride, count as an atom's unless the density has a maximum there."], "caution": "The crystal's structure or ground state is in some doubt; see the notes after the results.", "structure": {"cell": {"a": 3.941, "c": 19.775}, "sites": [["La", "2g", 0, 0, 0.1946], ["La", "2g", 0, 0, 0.3974], ["Y", "1a", 0, 0, 0], ["Mg", "1d", 0.5, 0.5, 0.5], ["Mg", "2h", 0.5, 0.5, 0.0907], ["Mg", "2h", 0.5, 0.5, 0.2962]], "relaxed_in": "r²SCAN", "starting_structure": "a calculated one from the Alexandria database"}, "values": {"mean_charges_e": {"La": 0.63, "Y": 0.95, "Mg": -0.7}, "charges_of_unlike_sites_e": {"Mg1": -0.62, "Mg2": -0.79, "Mg3": -0.63}, "mean_basin_volumes_Å3": {"La": 32.8, "Y": 24.8, "Mg": 30.2}}, "ground_state": {"method": "r²SCAN", "program": "our DFT code", "energy_above_hull_meV_per_atom": 4, "magnetic_order": "ferrimagnetic", "kind_of_order_is_decided_in_this_method": false}, "notes_on_the_results": {"notes": ["The remaining notes are on the crystal's structure and ground state.", "The magnetic order is undecided, since the lowest states are too close to rank with confidence. DFT often gives a metal weak moments that the real one lacks, so this one's may not be real."]}, "run_times": {"this_property": ["Our DFT code, r²SCAN single point with Bader charges (10 atoms, 324 k-points, spin-polarised): 49 s on 16 vCPUs (AMD EPYC)."]}}